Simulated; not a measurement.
{"material": "amorphous SiO₂/largely crystalline HfO₂ with an oxide layer of 75% Ga and 25% Sc", "family": "dipole layers between amorphous silica and largely crystalline hafnia", "design": {"dopant": "Sc", "codopant": "Ga", "share": 75}, "added_cations_1e14_per_cm2": {"Ga": 5.44, "Sc": 1.81}, "method": "Learned potentials made this structure. NEP89 quenched the two films, and PET-MAD relaxed them, and then, with every mass set to 25 u, melted the middle of the stack at 5000 K, held it at 3200 K for 4.5 ps, cooled it to 1400 K in 9 ps and then to 100 K, and relaxed it. r²SCAN at 500 eV (PAW, Γ point, dipole correction) then relaxed it for up to 12 steps, towards 0.12 eV/Å. Atoms tagged 0 stayed where the potentials put them, and those tagged 2 moved as one body. The undoped stacks' and crystalline oxides' values were calculated beforehand in the DFT code, with the same PAW files. A threshold shift is the vacuum step of a blank, which is the same stack with a layer of HfO₂, less this stack's.", "check_against_measurements": "This method missed its check: for six elements, differences between mean shifts were 0.32 V off, where 0.25 was allowed and predicting no change gives 0.44. That supports a large change's direction, and not its size. The other quantities are unchecked. No measured shift was compared for Ga. Measured with Sc alone, in other stacks: −0.05 V for a whole film of its oxide, with fixed charge taken out (Adachi et al., ECS Transactions 11(4), 157, 2007).", "limits": "There is no silicon channel, gate metal or fixed charge, and the layer was put at the interface by hand. The potentials have no explicit long-range electrostatics. PET-MAD's energies favour large dipoles more than r²SCAN's do, so it probably exaggerates differences between layers. The slab's free faces can set its gap. The melt's height is fixed by an assumed volume for each oxide, which the added thickness mostly repeats.", "note": "This is one small glass. Its step scatters from glass to glass by 0.6 to 1.2 V, depending on the layer, so only the mean of many is a prediction. A state's shares are as the DFT code divides it among the atoms, and another division would give other shares.", "zero_of_the_shifts": "The blank only adds HfO₂ to HfO₂, which should shift nothing, yet its vacuum step lies 0.26 ± 0.05 V from that of the stack with no layer, for an unknown cause. So the zero of these shifts is unsure by about that much, and those from the blank were mostly more negative than the measured ones.", "threshold_shift_of_all_cells_V": {"mean": 0.043, "standard_error": 0.068, "cells": 127, "mean_from_the_stack_with_no_layer": 0.308}, "r2SCAN": {"vacuum_step_hafnia_less_silica_eV": -1.928, "slab_gap_eV": 3.951, "highest_filled_state_shares": {"O": 0.95, "Si": 0.02, "Hf": 0.0, "Ga": 0.01, "Sc": 0.01}, "lowest_empty_state_shares": {"O": 0.42, "Si": 0.0, "Hf": 0.56, "Ga": 0.0, "Sc": 0.01}, "threshold_shift_V": 0.838, "largest_force_left_eV_per_angstrom": 0.115, "dopants": {"Ga": {"effective_coordination_number": 4.2, "oxygen_bond_angstrom": 1.875, "share_of_its_oxygens_on_Si": 0.28, "share_of_its_oxygens_on_Hf": 0.56}, "Sc": {"effective_coordination_number": 4.51, "oxygen_bond_angstrom": 2.085, "share_of_its_oxygens_on_Si": 0.36, "share_of_its_oxygens_on_Hf": 0.55}}, "Si_O_Si_bridges": 44, "oxygens_on_one_Si": 8, "O_O_bonds": 0}, "structure_from_the_learned_potentials": {"cell_angstrom": [10.5, 10.5, 29.0], "elements": "O O O Si O O Si Si O O O O O O Si O O Si Si O O O Si O O Si Si Si Si O O O Si Si O O O O O O O O O Si O Si O O O O O O Si Si Si O Si O Si O Si O O Si O Si Si O O O O O O O Hf Hf O O O Hf O O O Hf O Hf Hf O O O O Hf O Hf O O Hf O Hf O Hf O O Hf O Hf O O O O O O Hf O O O O Hf Hf Hf O O O O O Hf O Hf O O O Hf Hf Hf O O Hf O Hf O O O O O O O O O Ga O O O O Ga O O Sc O O Ga Sc Ga Ga Ga", "tags": "01010100010011000111100111110000001010000111001100110011100000001111001121211112211112222111111121111222212212222111221122211112121121122122112111111111111111111111", "positions_angstrom": [[1.491, 1.993, 8.931], [2.373, 4.164, 10.374], [9.067, 2.102, 5.425], [5.089, 10.402, 13.379], [9.126, 8.83, 7.582], [3.235, 5.368, 12.655], [10.117, 4.784, 8.306], [3.852, 3.66, 6.594], [1.049, 8.034, 7.649], [5.527, 8.659, 9.827], [8.272, 7.332, 5.582], [5.706, 0.946, 8.152], [7.305, 2.086, 9.995], [0.439, 10.095, 9.084], [5.2, 6.271, 7.208], [8.322, 10.027, 5.387], [3.523, 3.583, 8.154], [0.672, 0.95, 9.869], [2.231, 4.329, 11.961], [0.671, 4.577, 12.294], [7.664, 8.034, 11.299], [2.605, 4.09, 5.682], [10.39, 8.672, 8.585], [3.794, 0.41, 12.542], [9.06, 6.043, 11.746], [8.496, 2.044, 11.114], [6.648, 9.17, 10.841], [9.795, 4.684, 11.43], [1.323, 4.971, 6.056], [8.034, 4.657, 5.779], [4.728, 7.453, 6.202], [4.507, 6.543, 8.656], [7.152, 0.854, 8.903], [3.943, 8.838, 6.498], [3.343, 7.771, 10.743], [4.949, 4.838, 6.504], [10.17, 4.66, 9.871], [9.481, 3.463, 7.602], [6.614, 1.457, 5.706], [8.233, 0.871, 7.684], [0.058, 4.29, 5.316], [7.515, 10.13, 9.872], [1.532, 0.733, 11.245], [4.133, 7.972, 9.364], [1.112, 4.947, 7.684], [1.286, 8.006, 6.037], [9.806, 1.644, 10.272], [3.669, 1.979, 10.362], [4.82, 10.1, 6.072], [6.773, 6.34, 7.47], [8.752, 3.515, 11.762], [9.963, 7.822, 9.908], [9.26, 3.594, 5.985], [5.319, 1.043, 6.562], [2.758, 2.935, 9.377], [8.208, 0.407, 15.306], [2.933, 1.395, 11.683], [9.29, 6.03, 7.667], [9.034, 8.709, 5.958], [0.013, 8.662, 5.308], [8.076, 6.075, 6.586], [2.578, 8.879, 5.648], [1.52, 6.485, 5.559], [8.101, 0.973, 6.061], [6.042, 9.824, 12.191], [0.504, 8.158, 13.808], [9.202, 7.593, 11.336], [0.074, 9.538, 14.611], [3.565, 8.89, 8.077], [4.25, 2.17, 6.166], [2.451, 4.27, 15.04], [8.364, 1.108, 12.422], [6.856, 5.416, 22.985], [9.288, 2.659, 18.324], [4.144, 5.653, 23.085], [2.379, 9.284, 19.027], [7.88, 7.64, 15.333], [2.56, 9.302, 16.9], [8.098, 2.956, 15.066], [4.261, 1.75, 23.124], [8.168, 0.301, 23.127], [4.121, 8.26, 18.562], [7.164, 3.936, 19.743], [6.666, 6.109, 15.372], [5.623, 1.116, 14.262], [6.926, 7.343, 22.299], [1.362, 3.609, 21.516], [5.223, 7.366, 23.518], [10.442, 3.533, 23.104], [6.15, 0.242, 19.627], [2.436, 6.182, 17.604], [0.93, 5.56, 18.792], [6.032, 6.816, 19.482], [1.189, 10.413, 15.945], [8.214, 1.437, 20.784], [9.615, 6.443, 18.773], [9.519, 9.123, 22.92], [2.486, 5.937, 20.185], [4.108, 6.085, 19.051], [1.37, 3.586, 19.408], [9.648, 8.663, 19.118], [7.985, 8.101, 23.692], [8.271, 6.226, 21.154], [9.134, 5.152, 22.679], [5.652, 1.999, 21.692], [0.649, 1.743, 18.911], [2.675, 2.159, 22.043], [4.855, 5.44, 21.27], [0.368, 10.235, 19.647], [2.29, 5.065, 22.522], [2.939, 0.042, 23.284], [8.444, 9.056, 21.21], [6.346, 3.921, 21.537], [10.169, 9.025, 17.207], [3.132, 9.38, 20.928], [2.451, 0.806, 19.284], [10.218, 6.812, 23.165], [4.134, 8.979, 22.754], [8.254, 9.225, 16.42], [6.066, 8.886, 18.845], [4.592, 3.7, 23.599], [5.452, 0.06, 23.245], [7.979, 3.34, 22.583], [8.35, 10.44, 18.254], [5.384, 6.782, 16.69], [7.739, 5.83, 19.022], [4.61, 4.336, 18.444], [9.346, 1.844, 22.461], [3.208, 6.808, 15.129], [0.167, 0.395, 23.072], [4.595, 9.101, 14.253], [7.612, 1.641, 18.868], [6.788, 0.16, 21.619], [4.247, 8.32, 16.108], [2.492, 1.0, 14.999], [2.838, 7.393, 22.98], [1.648, 0.263, 21.551], [0.557, 1.518, 16.94], [1.254, 6.87, 21.773], [5.759, 8.814, 21.351], [0.304, 1.882, 21.004], [0.076, 5.213, 21.072], [0.796, 8.839, 21.888], [1.024, 7.778, 19.527], [6.01, 9.386, 16.879], [2.557, 2.779, 12.62], [7.369, 5.014, 17.156], [7.826, 8.001, 18.297], [5.771, 3.92, 17.163], [0.363, 4.781, 16.869], [6.386, 2.16, 17.241], [5.402, 4.24, 15.387], [5.432, 6.364, 13.829], [1.919, 2.61, 14.495], [0.412, 6.869, 14.794], [1.989, 8.325, 13.216], [9.742, 3.223, 16.39], [0.072, 2.449, 14.542], [9.986, 8.259, 12.548], [4.043, 5.181, 14.468], [3.611, 7.507, 12.724], [6.78, 1.688, 15.489], [9.01, 1.629, 14.009], [1.602, 5.876, 15.806]]}, "structure_after_r2SCAN": {"cell_angstrom": [10.5, 10.5, 29.0], "elements": "O O O Si O O Si Si O O O O O O Si O O Si Si O O O Si O O Si Si Si Si O O O Si Si O O O O O O O O O Si O Si O O O O O O Si Si Si O Si O Si O Si O O Si O Si Si O O O O O O O Hf Hf O O O Hf O O O Hf O Hf Hf O O O O Hf O Hf O O Hf O Hf O Hf O O Hf O Hf O O O O O O Hf O O O O Hf Hf Hf O O O O O Hf O Hf O O O Hf Hf Hf O O Hf O Hf O O O O O O O O O Ga O O O O Ga O O Sc O O Ga Sc Ga Ga Ga", "tags": "01010100010011000111100111110000001010000111001100110011100000001111001121211112211112222111111121111222212212222111221122211112121121122122112111111111111111111111", "positions_angstrom": [[1.491, 1.993, 8.931], [2.329, 4.181, 10.324], [9.067, 2.102, 5.425], [5.022, 10.373, 13.297], [9.126, 8.83, 7.582], [3.145, 5.407, 12.58], [10.117, 4.784, 8.306], [3.852, 3.66, 6.594], [1.049, 8.034, 7.649], [5.471, 8.707, 9.794], [8.272, 7.332, 5.582], [5.706, 0.946, 8.152], [7.267, 2.114, 9.955], [0.419, 10.09, 9.113], [5.2, 6.271, 7.208], [8.322, 10.027, 5.387], [3.523, 3.583, 8.154], [0.638, 0.97, 9.858], [2.184, 4.329, 11.903], [0.627, 4.524, 12.278], [7.585, 7.94, 11.16], [2.605, 4.09, 5.682], [10.39, 8.672, 8.585], [3.755, 0.343, 12.411], [9.051, 6.041, 11.754], [8.455, 2.056, 11.064], [6.61, 9.147, 10.804], [9.755, 4.672, 11.422], [1.323, 4.971, 6.056], [8.034, 4.657, 5.779], [4.728, 7.453, 6.202], [4.507, 6.543, 8.656], [7.152, 0.854, 8.903], [3.943, 8.838, 6.498], [3.293, 7.782, 10.722], [4.949, 4.838, 6.504], [10.139, 4.652, 9.87], [9.481, 3.463, 7.602], [6.614, 1.457, 5.706], [8.233, 0.871, 7.684], [0.058, 4.29, 5.316], [7.499, 10.139, 9.886], [1.469, 0.78, 11.249], [4.101, 7.969, 9.355], [1.112, 4.947, 7.684], [1.286, 8.006, 6.037], [9.766, 1.681, 10.216], [3.654, 1.993, 10.347], [4.82, 10.1, 6.072], [6.773, 6.34, 7.47], [8.7, 3.511, 11.752], [9.951, 7.768, 9.86], [9.26, 3.594, 5.985], [5.319, 1.043, 6.562], [2.746, 2.94, 9.362], [8.04, 0.521, 15.228], [2.896, 1.403, 11.649], [9.29, 6.03, 7.667], [9.034, 8.709, 5.958], [0.013, 8.662, 5.308], [8.076, 6.075, 6.586], [2.578, 8.879, 5.648], [1.52, 6.485, 5.559], [8.101, 0.973, 6.061], [6.041, 9.756, 12.193], [0.359, 8.242, 13.696], [9.137, 7.568, 11.253], [-0.165, 9.589, 14.508], [3.565, 8.89, 8.077], [4.25, 2.17, 6.166], [2.317, 4.313, 14.955], [8.285, 1.086, 12.337], [6.596, 5.5, 22.808], [9.068, 2.69, 18.14], [3.884, 5.737, 22.908], [2.155, 9.363, 18.852], [7.714, 7.697, 15.21], [2.362, 9.366, 16.743], [7.933, 3.047, 14.907], [4.001, 1.834, 22.947], [7.908, 0.386, 22.95], [3.922, 8.334, 18.407], [6.924, 4.017, 19.585], [6.533, 6.152, 15.257], [5.494, 1.136, 14.139], [6.666, 7.428, 22.121], [1.102, 3.693, 21.339], [4.963, 7.45, 23.341], [10.182, 3.617, 22.927], [5.916, 0.323, 19.45], [2.249, 6.286, 17.435], [0.722, 5.643, 18.607], [5.818, 6.896, 19.35], [1.011, 10.476, 15.781], [7.964, 1.522, 20.614], [9.402, 6.498, 18.594], [9.259, 9.208, 22.743], [2.248, 5.997, 20.015], [3.898, 6.156, 18.915], [1.126, 3.667, 19.228], [9.436, 8.722, 18.971], [7.725, 8.185, 23.514], [8.011, 6.31, 20.977], [8.874, 5.237, 22.502], [5.391, 2.084, 21.514], [0.445, 1.82, 18.738], [2.415, 2.244, 21.866], [4.594, 5.524, 21.093], [0.174, 10.301, 19.488], [2.03, 5.15, 22.345], [2.679, 0.126, 23.107], [8.183, 9.141, 21.032], [6.086, 4.006, 21.36], [9.967, 9.093, 17.08], [2.878, 9.459, 20.755], [2.232, 0.883, 19.093], [9.958, 6.897, 22.987], [3.874, 9.064, 22.577], [8.069, 9.292, 16.272], [5.87, 8.951, 18.701], [4.332, 3.784, 23.422], [5.192, 0.145, 23.068], [7.719, 3.424, 22.406], [8.136, 10.479, 18.129], [5.211, 6.81, 16.573], [7.525, 5.918, 18.872], [4.385, 4.411, 18.301], [9.086, 1.929, 22.284], [3.066, 6.85, 14.967], [-0.094, 0.48, 22.895], [4.479, 9.104, 14.177], [7.392, 1.689, 18.698], [6.528, 0.244, 21.442], [4.064, 8.349, 16.025], [2.313, 1.03, 14.815], [2.577, 7.478, 22.803], [1.388, 0.348, 21.374], [0.378, 1.58, 16.77], [0.994, 6.955, 21.596], [5.499, 8.898, 21.174], [0.045, 1.964, 20.819], [-0.186, 5.289, 20.897], [0.536, 8.924, 21.71], [0.802, 7.839, 19.369], [5.823, 9.429, 16.738], [2.549, 2.798, 12.573], [7.184, 5.052, 17.022], [7.62, 8.051, 18.15], [5.571, 3.987, 17.051], [0.18, 4.849, 16.703], [6.174, 2.228, 17.096], [5.255, 4.251, 15.258], [5.308, 6.41, 13.734], [1.761, 2.671, 14.395], [0.268, 6.92, 14.634], [1.861, 8.488, 13.185], [9.557, 3.29, 16.236], [-0.08, 2.53, 14.405], [9.869, 8.344, 12.424], [3.919, 5.215, 14.364], [3.474, 7.567, 12.717], [6.602, 1.815, 15.346], [8.866, 1.683, 13.912], [1.449, 5.926, 15.648]]}, "run_times": ["melt and quench of 2 cells with the learned potential PET-MAD, 64 runs (164 atoms): 2,055 to 5,384 s each on 4 vCPUs (AMD EPYC, Intel Xeon).", "r²SCAN relaxation, 128 runs (164 atoms): 103 to 858 s each on 16 vCPUs (AMD EPYC, Intel Xeon).", "HSE06 single point, 4 runs (164 atoms): 388 to 704 s each on 16 vCPUs (AMD EPYC, Intel Xeon)."]}